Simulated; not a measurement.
{"formula": "Sr6GaRu2O12", "space_group": "C2/m", "property": "relaxed structure and formation energy", "method": {"name": "r²SCAN", "program": "dft", "known_error": "On oxides and halides in our tests, it missed measured formation enthalpies by 0.07 eV per atom and volumes by 1% on average. Its competing phases and elements may have used any of our builds. Put on one zero, their energies agreed within 0.13 meV per atom in nine of ten, but about one magnetic run in fifty ended in another state."}, "notes": ["A learned potential took the relaxation's first steps, and DFT finished it. No distortion of lower symmetry was looked for, except any that an order of spins or orbitals brings, so the crystal may be unstable against one.", "The hull is built from a list of measured and predicted phases of these elements, in the same method. Most of those were relaxed by a learned potential and then loosely by DFT, which in a few left the potential's cell as it was.", "In our tests the cohesive energies of 22 transition metals missed by 0.4 eV per atom on average, and a compound carries its elements' errors in proportion.", "A label such as Sr1 counts that element's sites, in the structure's order.", "Our list of phases has no other structure of this formula, so none was compared.", "Without a U, r²SCAN can turn an insulating oxide or halide with moments into a metal.", "The calculation leaves out spin–orbit coupling, which is strong on Ru, and can change or remove the moments, and with them the order and any gap.", "r²SCAN can give a metal moments that are too large, or that the real one lacks, and can choose the wrong order."], "caution": "Some of these results are doubtful; see the notes after them.", "structure": {"cell": {"a": 16.645, "b": 5.549, "c": 6.812, "beta": 114}, "sites": [["Sr", "4i", 0.1154, 0, 0.7093], ["Sr", "4i", 0.2109, 0, 0.2858], ["Sr", "4i", 0.4523, 0, 0.7158], ["Ga", "2a", 0, 0, 0], ["Ru", "4i", 0.3337, 0, 0.0006], ["O", "4e", 0.25, 0.25, 0], ["O", "4i", 0.0529, 0, 0.3166], ["O", "4i", 0.2794, 0, 0.681], ["O", "4i", 0.3857, 0, 0.3191], ["O", "8j", 0.0839, 0.2528, -0.0003]], "relaxed_in": "r²SCAN", "before_relaxation": {"source": "a guess, made by putting other elements into another crystal's structure, and relaxing or resizing it with learned potentials", "space_group": "C2/m", "cell": {"a": 16.424, "b": 5.473, "c": 6.871, "beta": 113.4}, "sites": [["Sr", "4i", 0.1137, 0, 0.704], ["Sr", "4i", 0.2113, 0, 0.2933], ["Sr", "4i", 0.4525, 0, 0.7141], ["Ga", "2a", 0, 0, 0], ["Ru", "4i", 0.3296, 0, 0.0004], ["O", "4e", 0.25, 0.25, 0], ["O", "4i", 0.0512, 0, 0.3133], ["O", "4i", 0.2775, 0, 0.6766], ["O", "4i", 0.3865, 0, 0.3237], ["O", "8j", 0.0859, 0.2543, 0.0011]]}}, "values": {"formation_energy_eV_per_atom": -2.476, "energy_above_hull_meV_per_atom": 1, "cohesive_energy_eV_per_atom": 5.35, "band_gap_eV": 0.0, "states_at_fermi_level_per_eV_per_atom": 0.25, "unenhanced_sommerfeld_coefficient_mJ_per_K2_per_mol_of_atoms": 0.59, "density_g_per_cm3": 5.72, "volume_Å3_per_atom": 13.68, "magnetic_order": "ferromagnetic", "kind_of_order_is_decided_in_this_method": false, "net_moment_μB_per_formula_unit": 5.0, "dimensions_of_bonding": 3, "is_polar": false, "nearest_neighbours_Å": {"Ru–O": 1.94, "Ga–O": 1.97, "Sr–O": 2.44}, "neighbours": {"Sr1, Sr2 and Sr3": "9 O at 2.44 to 2.82 Å", "Ga": "6 O (2 at 1.97 and 4 at 1.98 Å) [GaO₆ octahedron]", "Ru": "6 O at 1.94 to 1.99 Å [RuO₆ octahedron]", "O1": "2 Ru at 1.96 Å (180° apart) and 4 Sr (2 at 2.68 and 2 at 2.69 Å)", "O2": "1 Ga at 1.97 Å and 5 Sr at 2.44 to 2.78 Å", "O3 and O4": "1 Ru at 1.98 to 1.99 Å and 5 Sr (1 at 2.46 to 2.47 and 4 at 2.78 to 2.82 Å)", "O5": "1 Ru at 1.94 Å, 1 Ga at 1.98 Å (Ru–O–Ga 180°) and 4 Sr (1 at 2.62, 2 at 2.64 and 1 at 2.65 Å)"}, "shortest_distances_of_other_pairs_Å": {"Sr–Ga": 3.25, "Sr–Ru": 3.28, "Sr–Sr": 3.54, "Ga–Ru": 3.92, "Ru–Ru": 3.93}, "lowest_mixture_of_other_formulas": [{"formula": "Sr4GaRuO8", "space_group": "Cmmm", "share_of_atoms": 0.667, "formation_energy_eV_per_atom": -2.536, "structure_is_by_analogy": true}, {"formula": "Sr2RuO4", "space_group": "Cmce", "share_of_atoms": 0.333, "formation_energy_eV_per_atom": -2.356, "structure_is_by_analogy": true}], "energy_above_that_mixture_meV_per_atom": 1}, "notes_on_the_results": {"notes": ["The states at the Fermi level are averaged over about 0.1 eV. Its bands overlap so little that this average may be what gives it most of them, so they and the Sommerfeld coefficient are only rough.", "Through its 9 O, Sr1 shares faces with 5 Sr, 1 Ga and 3 Ru, edges with 4 Sr, and corners with 8 Sr and 1 Ga. Through its 9 O, Sr2 shares faces with 5 Sr, 1 Ga and 3 Ru, edges with 4 Sr, and corners with 8 Sr and 1 Ru. Through its 9 O, Sr3 shares faces with 5 Sr, 2 Ga and 2 Ru, edges with 4 Sr, and corners with 8 Sr and 1 Ru. Through its 6 O, Ga shares faces with 8 Sr, and corners with 2 Sr and 4 Ru. Through its 6 O, Ru shares faces with 8 Sr, and corners with 2 Sr, 2 Ga and 2 Ru (Ru–O–Ru 180°).", "The formation energy is relative to fcc Sr (ferromagnetic in r²SCAN, unlike the real metal; the moments lower that metal by about 8 meV per Sr atom), α-Ga, hcp Ru and O₂ molecules.", "The relaxed crystal is itself among the listed phases, one built by analogy with a form of Sr₆ZnRu₂O₁₂.", "The magnetic order is undecided, since the lowest states are too close to rank with confidence.", "It has no gap, as the valence and conduction bands overlap, by at least 0.17 eV."]}, "run_times": {"relaxation_and_ground_state": ["The learned potential PET-MAD, first guess at the structure, which DFT may not use (21 atoms): 13 s on 4 vCPUs (AMD EPYC).", "r²SCAN single point (21 atoms, 36 k-points, spin-polarised): 26 s on 4 vCPUs (AMD EPYC).", "r²SCAN single point, 26 runs: from 8 s (21 atoms, 100 k-points, light settings) to 98 s (84 atoms, 32 k-points, spin-polarised, light settings) on 16 vCPUs, summing to 11 min.", "r²SCAN relaxation, 5 runs: from 19 s (21 atoms, 144 k-points, 6 steps) to 3.2 min (42 atoms, 80 k-points, spin-polarised, 5 steps) on 16 vCPUs, summing to 6.0 min.", "r²SCAN single point (21 atoms, 100 k-points, spin-polarised, light settings): 38 s on 16 vCPUs (AMD EPYC).", "r²SCAN single point with band energies, 4 runs (21 atoms, 320 k-points, spin-polarised): from 32 s (bands at 17 k-points) to 61 s (bands at 222 k-points) on 16 vCPUs (AMD EPYC), summing to 3.0 min.", "Together these used 5.7 vCPU-hours."]}}